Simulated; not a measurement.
{"formula": "Ca3Cu2Ge4", "space_group": "C2/m", "property": "relaxed structure and formation energy", "method": {"name": "r²SCAN", "program": "dft", "known_error": "On alloys and other crystals with few anions or none in our tests, it missed measured formation enthalpies by 0.05 eV per atom and volumes by 1.5% on average. Its competing phases and elements may have used any of our builds. Put on one zero, their energies agreed within 0.13 meV per atom in nine of ten, but about one magnetic run in fifty ended in another state."}, "notes": ["A learned potential took the relaxation's first steps, and DFT finished it. No distortion of lower symmetry was looked for, except any that an order of spins or orbitals brings, so the crystal may be unstable against one.", "The hull is built from a list of measured and predicted phases of these elements, in the same method. Most of those were relaxed by a learned potential and then loosely by DFT, which in a few left the potential's cell as it was.", "In our tests the cohesive energies of 22 transition metals missed by 0.4 eV per atom on average, and a compound carries its elements' errors in proportion.", "The states at the Fermi level are averaged over about 0.1 eV.", "A label such as Ca1 counts that element's sites, in the structure's order.", "The formation energy is relative to fcc Ca, fcc Cu and diamond Ge.", "Our list of phases has no other structure of this formula, so none was compared."], "structure": {"cell": {"a": 11.271, "b": 4.088, "c": 8.405, "beta": 98.8}, "sites": [["Ca", "2a", 0, 0, 0], ["Ca", "4i", 0.3364, 0, 0.3373], ["Cu", "4i", 0.3915, 0, 0.7187], ["Ge", "4i", 0.0566, 0, 0.3861], ["Ge", "4i", 0.2822, 0, 0.933]], "relaxed_in": "r²SCAN", "before_relaxation": {"source": "a calculated one from the Alexandria database", "space_group": "C2/m", "cell": {"a": 11.271, "b": 4.176, "c": 8.442, "beta": 98.97}, "sites": [["Ca", "2a", 0, 0, 0], ["Ca", "4i", 0.3368, 0, 0.3373], ["Cu", "4i", 0.3922, 0, 0.7172], ["Ge", "4i", 0.0571, 0, 0.3844], ["Ge", "4i", 0.2812, 0, 0.9323]]}}, "values": {"formation_energy_eV_per_atom": -0.566, "energy_above_hull_meV_per_atom": 3, "cohesive_energy_eV_per_atom": 3.85, "band_gap_eV": 0.0, "states_at_fermi_level_per_eV_per_atom": 0.37, "unenhanced_sommerfeld_coefficient_mJ_per_K2_per_mol_of_atoms": 0.87, "density_g_per_cm3": 4.67, "volume_Å3_per_atom": 21.26, "magnetic_order": "none", "dimensions_of_bonding": 3, "is_polar": false, "nearest_neighbours_Å": {"Cu–Ge": 2.33, "Ca–Cu": 3.17, "Ca–Ge": 3.18}, "neighbours": {"Ca1": "8 Ge (4 at 3.18, 2 at 3.21 and 2 at 3.31 Å) and 4 Cu at 3.22 Å", "Ca2": "4 Cu (2 at 3.17 and 2 at 3.26 Å) and 8 Ge (6 at 3.19, 1 at 3.24 and 1 at 3.36 Å)", "Cu": "3 Ge (1 at 2.33 and 2 at 2.34 Å) and 6 Ca (2 at 3.17, 2 at 3.22 and 2 at 3.26 Å)", "Ge1": "2 Cu at 2.34 Å, 1 Ge at 2.46 Å and 6 Ca (4 at 3.19, 1 at 3.21 and 1 at 3.24 Å)", "Ge2": "1 Cu at 2.33 Å, 2 Ge at 2.49 Å and 6 Ca at 3.18 to 3.36 Å"}, "lowest_mixture_of_other_formulas": [{"formula": "Ca3CuGe3", "space_group": "C2/m", "share_of_atoms": 0.389, "formation_energy_eV_per_atom": -0.66, "structure_is_from": "Alexandria"}, {"formula": "Ca2CuGe3", "space_group": "Fmmm", "share_of_atoms": 0.333, "formation_energy_eV_per_atom": -0.593, "structure_is_from": "Alexandria"}, {"formula": "CaCu2Ge2", "space_group": "I4/mmm", "share_of_atoms": 0.278, "formation_energy_eV_per_atom": -0.414, "structure_is_from": "the Materials Project"}], "energy_above_that_mixture_meV_per_atom": 3}, "notes_on_the_results": {"notes": ["The relaxed crystal is itself among the listed phases, one from Alexandria.", "No moments survive from a start with parallel spins."]}, "run_times": {"relaxation_and_ground_state": ["The learned potential PET-MAD, first guess at the structure, which DFT may not use (9 atoms): 13 s on 4 vCPUs (AMD EPYC).", "r²SCAN single point, 2 runs (9 atoms): 15 s (200 k-points, light settings) and 16 s (48 k-points, spin-polarised) on 4 vCPUs (AMD EPYC).", "r²SCAN single point, 2 runs (9 atoms): 11 s (200 k-points, spin-polarised, light settings) and 13 s (480 k-points) on 16 vCPUs (AMD EPYC).", "r²SCAN relaxation, 2 runs (9 atoms): 12 s (200 k-points, 6 steps) and 13 s (480 k-points, 4 steps) on 16 vCPUs (AMD EPYC).", "r²SCAN single point with band energies (9 atoms, 240 k-points, bands at 347 k-points): 24 s on 16 vCPUs (AMD EPYC).", "Together these used 22 vCPU-minutes."]}}